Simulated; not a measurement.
{"formula": "SmBO3", "space_group": "P-1", "property": "point defect", "of": {"defect": "Cl on O's site", "site": ["O", "2i", 0.0304, 0.0261, 0.7706]}, "method": {"name": "r²SCAN supercell at one k-point, searched from several starting structures in PBEsol, corrected for its size, and set against HSE06's band edges", "program": "VASP 6.6.1, with our DFT code for the band edges and the permittivity, and pydefect 0.10.1 for the correction"}, "notes": ["Only the nearest neighbours are listed, so longer bonds may be left out.", "The remaining notes are on the crystal's structure and ground state.", "A measured crystal that otherwise matches it is reported with a distortion to a lower symmetry, which the calculated one lacks.", "A real form can lie above another if it is made at high pressure or temperature. DFT can also misrank two forms, as r²SCAN puts rutile above anatase, and hcp Co above bcc.", "Sm is calculated as trivalent, with its 4f electrons held in the core, so their moment and levels are left out. Its PAW file is pslibrary's, regenerated with an added f projector that was set by agreement with VASP.", "Sm's empty 4f level may really lie below the conduction band, and narrow the gap.", "The gap in r²SCAN is usually too narrow, unless a real 4f level lies inside it."], "caution": "Some of these results are doubtful; see the notes after them.", "structure": {"cell": {"a": 6.234, "b": 6.487, "c": 6.492, "alpha": 93.09, "beta": 107.91, "gamma": 107.44}, "sites": [["Sm", "2i", 0.0589, 0.3455, 0.271], ["Sm", "2i", 0.4377, 0.2178, 0.8133], ["B", "2i", 0.0228, 0.7861, 0.2405], ["B", "2i", 0.4905, 0.2712, 0.2763], ["O", "2i", 0.0304, 0.0261, 0.7706], ["O", "2i", 0.0891, 0.3636, 0.6464], ["O", "2i", 0.1499, 0.717, 0.1281], ["O", "2i", 0.3752, 0.3845, 0.1279], ["O", "2i", 0.3781, 0.8343, 0.7971], ["O", "2i", 0.4541, 0.2661, 0.4708]], "relaxed_in": "r²SCAN", "starting_structure": "a measured one from the Crystallography Open Database"}, "values": {"stable_charges": null, "transition_levels": null, "formation_energy_with_fermi_level_at_valence_band_top_eV": null, "formation_energy_with_fermi_level_in_mid_gap_eV": null}, "ground_state": {"method": "r²SCAN", "program": "our DFT code", "energy_above_hull_meV_per_atom": 10, "magnetic_order_without_4f_moments": "none"}, "notes_on_the_results": {"notes": ["Charges from +1 to −3 were calculated, in a supercell of 100 atoms whose images lie 10.3 Å apart. There, at one mean-value k-point, away from Γ, VASP relaxed 22 defect structures with PBEsol, and then, with r²SCAN, the best at each charge that the defect held. A relaxation stops, often at its first step in the second functional, once it is predicted to gain under 4 meV more in the first or 8 meV in the second, and that gain is counted. One that runs out of steps may have up to 50 meV left. The size correction (after Kumagai and Oba) uses a static permittivity of 9.7 to 14.3 by axis. Of three sites it is on the one that is lowest at a charge of +1, by 0.08 and 0.45 eV in PBEsol. Its other charges were started only there, and on another site its levels may differ. Of the six sites that O has, only three were calculated.", "The band edges are HSE06's, by our DFT code, 7.0 eV apart. Aligned by the mean electrostatic potential, HSE06's valence-band top lies 0.81 eV below r²SCAN's, and its conduction-band bottom 0.34 eV above r²SCAN's, whose gap is 5.82 eV with the supercell's settings. The 4f electrons of Sm are held in the core, so any band edge, level or trapping that they would bring is left out. Unless it is said below, a deep level stays put while those edges move, so its depth changes by that edge's shift.", "The defect's levels aren't settled, since at a charge of −2 and −3 a run didn't finish or didn't settle.", "The study goes on without counting those runs of the defect, so none of the numbers below is settled. As the Fermi level rises through the gap, the defect's charge goes from +1 to −1, then −3. (+1/−1) lies 5.01 eV above the valence-band top and 1.96 eV below the conduction-band bottom. It takes more than one electron at once, but there the charge 0 lies 0.05 eV higher, so near that a negative U isn't shown. (−1/−3) lies 6.23 eV above the valence-band top and 0.74 eV below the conduction-band bottom. It takes more than one electron at once (negative U), and there the charge −2 lies 0.12 eV higher. A missing state could only deepen the donor level.", "At a charge of +1, it has 1 B at 1.81 Å and 1 Sm at 2.64 Å, where O had 1 B at 1.35 Å and 1 Sm at 2.29 Å, and lies 0.7 Å off the site. At a charge of −1, it has 2 B at 1.93 to 2.53 Å and 2 Sm at 2.66 to 2.80 Å, where O had 1 B at 1.35 Å and 1 Sm at 2.29 Å, and lies 1.7 Å off the site, and one O atom has moved 0.9 Å away from the defect's site. At a charge of −3, it has 2 B at 2.01 to 2.59 Å and 2 Sm at 2.69 to 2.73 Å, where O had 1 B at 1.35 Å and 1 Sm at 2.29 Å, and lies 1.9 Å off the site, and one O atom has moved 1.0 Å away from the defect's site.", "Formation energy, not settled: 2.34 eV with the Fermi level in mid-gap (−1.14 eV at the valence-band top and 0.43 eV at the conduction-band bottom), under the conditions of growth that favour the defect most, with chemical potentials, counted from the elements at 0 K, of −2.42 eV for Cl and −4.30 eV for O, in equilibrium with solid B₆O from the Materials Project, solid SmB₃O₆ from the Materials Project and solid SmOCl from the Materials Project. Where the energy is below zero, the defect would form until it had moved the Fermi level. The competing phases have Sm only as trivalent, so a real phase with another valence could raise the defect's least cost.", "At a charge of −1 the defect can capture a hole from the valence-band top, which frees 4.96 eV. Its luminescence isn't settled, since its levels aren't, so these numbers are only for information. The atoms then move, by 6.4 amu^½ Å in mass-weighted distance, and give 1.46 eV to phonons, so the emission peaks at 3.50 eV. Of that relaxation, 0.37 eV is the correction for the cell's size, mostly for the ions' polarisation beyond it. The motion and its forces are only those within the cell. By the forces that set off that motion, the phonons' mean energy is 75 meV, and so the Huang–Rhys factor is 20. That makes the band 0.78 eV wide at half its height in the cold, and 0.82 eV at 300 K. The two states' parabolas cross 2.1 eV up, which is the classical barrier to capture without light. Any error in HSE06's gap passes into these energies. This capture is at the level (0/−1), 4.96 eV above the valence-band top and 2.01 eV below the conduction-band bottom. That isn't among the levels above, since the state at a charge of 0 misses being stable by 0.05 eV where it comes nearest. In that state, with one unpaired electron and 46% of the atoms' spin on one B, it has 2 B at 1.90 to 2.66 Å and 2 Sm at 2.73 to 2.80 Å, where O had 1 B at 1.35 Å and 1 Sm at 2.29 Å, and lies 1.3 Å off the site, and one O atom has moved 0.8 Å away from the defect's site.", "At a charge of −2 and −3 at least one starting structure didn't settle, or rearranged the whole cell, and is left out.", "The remaining notes are on the crystal's structure and ground state.", "The crystal's relaxation began in space group P1 with 20 atoms in the primitive cell, and ended within 0.03 Å of the higher symmetry of space group P-1.", "The crystal lies 10 meV per atom above another structure of this formula, one built by analogy with a form of GdBO₃, in space group C2/c."], "on_the_method": {"known_error": "Twenty donors' levels were 0.15 eV from measured ones on average, but the seven deeper than 0.1 eV were 0.4 off and the worst 1.4; formation energies were 0.5 eV off for Schottky and Frenkel pairs, nearly all in halides, and a like calculation of neutral oxygen vacancies was 0.8 eV off."}}, "run_times": {"this_property": ["Our DFT code, r²SCAN single point (20 atoms, 48 k-points): 20 s on 4 vCPUs (Intel Xeon).", "Our DFT code, HSE06 single point with band energies (20 atoms, 3×3×3 k-mesh, bands at 4 k-points): 2.5 min on 16 vCPUs (Intel Xeon).", "Our DFT code, r²SCAN single point with band energies (20 atoms, 100 k-points, bands at 4 k-points): 6 s on 16 vCPUs (AMD EPYC).", "Our DFT code, r²SCAN DFPT Γ-point phonons, permittivity and Born charges with their ground state (20 atoms, 48 k-points): 15 min on 16 vCPUs (AMD EPYC).", "pydefect, finite-size charge corrections, 26 runs: 2 to 4 s each on 4 vCPUs, summing to 69 s.", "Its runs, timed or not, include those on the perfect crystal, and any on an element, but not those behind its hull of competing phases."]}}